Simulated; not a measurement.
{"formula": "MgCo4In", "space_group": "F-43m", "property": "optical response and colour of a metal", "method": {"name": "r²SCAN", "program": "dft", "known_error": "In our tests on 21 metals, its reflectance near 633 nm missed the measured one by 4 percentage points in the median, but by 19 to 28 in copper, TiN and AuAl₂, and in an earlier test by 38 in VN."}, "notes": ["The spectrum is that of independent particles, without local fields or spin–orbit coupling. The free electrons' damping isn't calculated, but taken as 0.1 eV. The transitions between bands are smeared by 0.1 eV, and their lifetimes, which would smooth peaks and dips, are left out.", "A reflectance is a flat surface's at normal incidence, and the colour is that of its mirror reflection in daylight. They and ε are means over polarisations. The film is free-standing and has that mean ε, and the sunlight is AM1.5G. The sphere is far smaller than the wavelength, and a value for a range is a mean over photon energy.", "These are the figures of the magnetic order that is given, and can change much with that order. The plasma energy and colour can be far off if the moments are false.", "The lowest plasmon is taken as the first energy at which ε₁ rises through zero with an ε₂ under 2, or under 5 if that zero is sharp. The strongest peak of energy loss can lie far higher. Over 8 eV ε₁ often grazes zero, so the plasmon can be many eV wide, and another zero could have counted. Its energy hasn't been tested against measurement.", "The remaining notes are on the crystal's structure and ground state.", "r²SCAN puts the magnetic metals Cr, Fe and Co too low in energy beside many of their compounds, so one that has been made can seem unstable, most of all where that element is among its competing phases.", "r²SCAN can give a metal moments that are too large, or that the real one lacks, and can choose the wrong order."], "values": {"unscreened_plasma_energy_of_free_electrons_eV": 6.24, "lowest_plasmon_eV": 14.02, "interband_onset_eV": null, "reflectance_percent": {"450 nm": 55, "550 nm": 63, "633 nm": 70, "650 nm": 71}, "permittivity_at_633_nm": {"ε1": -13, "ε2": 15}, "interband_ε2": {"0.5 eV": 63, "0.75 eV": 34, "1 eV": 28, "1.25 eV": 21, "1.5 eV": 20, "2 eV": 14, "3 eV": 9.2, "5 eV": 8.1}, "plasmonic_quality_−ε1/ε2_at_633_nm": 0.88, "colour_CIELAB": {"L*": 84, "a*": 1, "b*": 8, "C*": 8}, "sunlight_absorbed_by_an_opaque_piece_percent": 30, "daylight_through_a_10_nm_film_percent": 29, "absorption_of_a_small_sphere_in_water_um2_per_um3": {"400 to 700 nm": 21, "700 to 1350 nm": 4.3}, "mean_interband_ε2_from_800_to_2500_nm": 29}, "structure": {"cell": {"a": 6.9}, "sites": [["Mg", "4a", 0, 0, 0], ["Co", "16e", 0.6256, 0.6256, 0.6256], ["In", "4c", 0.25, 0.25, 0.25]], "relaxed_in": "r²SCAN", "starting_structure": "a calculated one from the Alexandria database"}, "ground_state": {"method": "r²SCAN", "program": "dft", "energy_above_hull_meV_per_atom": 88, "magnetic_order": "ferromagnetic"}, "notes_on_the_results": {"notes": ["The mean ε₁ first rises through zero at 4.15 eV, but with an ε₂ of 6.1 that is too damped to count as a plasmon. The lowest zero that is sharp, or has little loss, is the plasmon at 14.02 eV.", "Up to 8 eV, the mean ε₂ of the transitions between bands has a local peak of 8.6 at 4.8 eV. It is already over 1 at 0.3 eV, the lowest energy that is looked at, so no onset is given. A clear window, in which it stays under 1 just above the plasmon, is looked for only where the plasmon lies under 5 eV.", "Between 0.5 and 5 eV, a small sphere of it in water absorbs with its most prominent peak at 3.84 eV, where its cross-section for each volume is 66 μm² per μm³ and ε is −2.0 + 5.9i. The sphere's plasmon needs ε₁ near −3.5 and a small ε₂."]}, "run_times": {"this_property": ["r²SCAN single point with independent-particle optics (6 atoms, 10×10×10 k-mesh, 98 bands, k·p interpolation between the k-points, spin-polarised): 88 s on 4 vCPUs (AMD EPYC)."]}}